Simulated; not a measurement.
{"formula": "MnB2", "space_group": "P6/mmm", "property": "phonon-limited electrical resistivity", "method": {"name": "Harmonic phonons and their coupling to each spin's electrons by linear response in PBEsol, without spin–orbit coupling, and then the Boltzmann equation with the spins held in the ground state's order, whose result our own script scales to the converged plasma energies", "program": "dft", "known_error": "It leaves out magnons and disorder of the spins, and in our tests it gave 0.24 to 0.79 times the measured resistivities of seven magnets that are ordered at 300 K, and Fe's current a polarisation of 21%, against 77% measured in a film (arXiv:2412.20531)."}, "notes": ["The mesh of phonons stands for a supercell 12 Å wide.", "The resistivity that is given without an axis is the inverse of the conductivity's mean over directions, any mean free path is a mean too, and each plasma energy a root mean square.", "Magnons and disorder of the spins are left out. They add to the resistivity and mix the two spins' currents, the more so the nearer the ordering temperature is, which isn't calculated here.", "A magnet's phonons are interpolated plainly, with no correction from the mesh for the Fermi surface, which can put λ a fifth or more off.", "These numbers are for spins that are held in order, which can itself make directions differ. If the real crystal orders only below 300 K, or not at all, then at 300 K its current isn't polarised, and any disordered moments may scatter more than the phonons do.", "It's in PBEsol since the DFT code's linear response in r²SCAN doesn't take magnets.", "The remaining notes are on the crystal's structure and ground state.", "r²SCAN can give a metal moments that are too large, or that the real one lacks, and can choose the wrong order."], "caution": "Some of these results are doubtful; see the notes after them.", "structure": {"cell": {"a": 3.005, "c": 3.02}, "sites": [["Mn", "1a", 0, 0, 0], ["B", "2d", "1/3", "2/3", 0.5]], "relaxed_in": "r²SCAN", "starting_structure": "a measured one from the Crystallography Open Database"}, "values": {"resistivity_300K_microohm_cm": 27, "resistivity_by_axis_300K_microohm_cm": {"a": 32, "c": 21}, "current_weighted_mean_free_path_300K_nm": 9.4, "size_of_the_currents_spin_polarisation_percent": 0, "carriers_by_spin": {"each": {"plasma_energy_eV": 2.2, "states_at_fermi_level_per_eV_per_atom": 0.071, "electron_phonon_coupling_lambda": 0.23, "transport_electron_phonon_coupling": 0.27}}}, "measured": ["The measured Néel temperature is 760 K (quoted by Ge et al., arXiv:2310.11669, 2023).", "Measured: resistivity 71 μΩ cm (293 K)."], "ground_state": {"method": "r²SCAN", "program": "dft", "energy_above_hull_meV_per_atom": 3, "magnetic_order": "antiferromagnetic"}, "notes_on_the_results": {"notes": ["The values aren't for the structure given, but for the one to which it relaxes again in PBEsol, where its volume is 5.9% smaller and its cell's proportions change by 4%. The moments within its atoms' spheres are 29% smaller than the ground state's.", "The two spins conduct alike along every direction, so the current isn't polarised.", "Any mean free path isn't scaled to the converged plasma energies, and its convergence wasn't checked. With an eighth of the points on the mesh for the Fermi surface, the resistivity differs by up to 1%. For any spin that carries much of the current, the full mesh's density of states is within 3% of the converged one. The phonons' own mesh wasn't refined.", "It has few states at the Fermi level, so the values depend strongly on where PBEsol puts the bands' edges."]}, "run_times": {"this_property": ["PBEsol single point, 2 runs (6 atoms, spin-polarised): 3 s (256 k-points) and 4 s (2,601 k-points) on 4 vCPUs (AMD EPYC 9R45).", "PBEsol relaxation (6 atoms, 864 k-points, spin-polarised, 6 steps): 9 s on 4 vCPUs (Intel Xeon Platinum 8375C).", "PBEsol DFPT electron–phonon coupling with its ground state and Boltzmann resistivity (6 atoms, 864 k-points, 32-point q-mesh, 23,328-point fine k- and q-mesh, spin-polarised): 4.2 min on 60 vCPUs (AMD EPYC).", "Together these used 4.3 vCPU-hours."]}}